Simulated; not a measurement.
{"formula": "InSb", "space_group": "F-43m", "property": "a dopant's or impurity's charge states, levels and formation energy", "of": {"defect": "interstitial Mo"}, "series": ["Guests between the atoms in InSb (F-43m)", "Mo between the atoms in different crystals"], "results": {"r²SCAN+rVV10": {"method": {"name": "r²SCAN+rVV10 supercell at one k-point, searched from several starting structures in PBEsol, with more supplied afterwards, corrected for its size, and set against HSE06's band edges, with the energies of the states that are stable or nearly so from a larger supercell of 128 atoms at four k-points", "program": "VASP 6.6.1 for the supercells and the alignment of the band edges, and our DFT code for the host's permittivities, gap in HSE06 and competing phases, with our own scripts for the search, the relaxations and the size correction", "known_error": "As it's run here, against 10 measured levels of interstitials (all in Si or Ge), this method was 0.08 eV off on average, or 7% of the gap (18% at worst), where guessing mid-gap is 27% off. Any that it didn't find in the gap (2) count as at its edge. That passed our mark. As it's run here, against 33 measured levels of 4d and 5d metals on a site (21 in Si or Ge), this method was 0.18 eV off on average, or 14% of the gap (35% at worst), and mostly too high, where guessing mid-gap is 26% off. Any that it didn't find in the gap (5) count as at its edge. That passed our mark. For impurities of all sorts it missed our pass mark in Ge, since it lacked over a fifth of the levels and it often mistook the change from one guest to another: 29 levels were 24% of the gap off on average, and mostly too high. The tests of the method as it's run here weren't blind: the calculation, and our rules for which values count, were refined after results on those cases had been seen, though nothing was fitted to them. Formation energies were checked only for 8 interstitial 3d metals in Si, and were 0.43 eV (16%) from measured ones on average, and mostly too low.", "formation_energies": "They are VASP's, all lowered by 0.05 eV, which is our DFT code's difference from it on single points at a charge of +2, each with its own elements. That is because VASP's PAW files here are lighter."}, "values": {"host_band_gap_in_HSE06_eV": 0.36, "stable_charges": [2, 1, 0], "further_charges_may_be_stable": true, "transition_levels": [{"charges": "+2/+1", "above_valence_band_eV": 0.2, "below_conduction_band_eV": 0.16}, {"charges": "+1/0", "above_valence_band_eV": null, "below_conduction_band_eV": null}], "formation_energy_with_fermi_level_at_valence_band_top_eV": {"+2": 2.81, "+1": 3.0, "0": null}, "formation_energy_with_fermi_level_in_mid_gap_eV": 3.17, "growth_for_these_energies": {"favours_the_defect": "most", "chemical_potentials_from_elements_at_0_K_eV": {"Mo": 0.0}, "in_equilibrium_with": ["elemental Mo"]}, "unpaired_electrons": {"+2": 2, "+1": 5}}, "bader_charges": {"method": "Bader's partition of r²SCAN+rVV10's density in our DFT code, on VASP's structures and spins, in units of e. They are usually much smaller than formal charges.", "by_the_cell's_charge": {"+2": {"guest": 0.56, "nearest_neighbours": [{"element": "In", "count": 1, "mean_charge": 0.43, "in_the_perfect_crystal": 0.53}, {"element": "Sb", "count": 4, "mean_charge": -0.48, "in_the_perfect_crystal": -0.53}]}, "+1": {"guest": 0.41, "nearest_neighbours": [{"element": "In", "count": 5, "mean_charge": 0.51, "in_the_perfect_crystal": 0.53}, {"element": "Sb", "count": 4, "mean_charge": -0.58, "in_the_perfect_crystal": -0.53}]}}}, "second_code": {"method": "Our DFT code repeated the stable states in r²SCAN+rVV10 as single points on VASP's structures and spins, with its own PAW files and its own energies of the elements. It then searched each for a lower electronic state, with the spin free and the atoms held. The structures, the band edges, any change in a larger supercell and any hydrogen-like estimate are taken from the first calculation, so those aren't checked.", "levels_above_valence_band": {"(+2/+1)": {"VASP_eV": 0.2, "dft_eV": 0.19, "difference_as_percent_of_the_gap": -2.5}}, "formation_energy_from_the_elements_in_mid_gap": {"VASP_eV": 3.21, "dft_eV": 3.17, "difference_as_percent": -1.4}, "search_by_charge": {"+2": "It found no state more than 0.05 eV lower.", "+1": "It found no state more than 0.05 eV lower."}}}, "HSE06": {"method": {"name": "HSE06 supercell at one k-point, with the atoms relaxed from where r²SCAN+rVV10 left them after a search in PBEsol, and from the structures that were supplied afterwards, and corrected for its size, with r²SCAN+rVV10's changes of energy in a larger supercell of 128 atoms at four k-points", "program": "Our DFT code, after the semilocal runs in VASP 6.6.1, with our own scripts for the search, the relaxations and the size correction", "known_error": "As it's run here, against 9 measured levels of interstitials (all in Si or Ge), this method was 0.13 eV off on average, or 12% of the gap (28% at worst), where guessing mid-gap is 26% off. Any that it didn't find in the gap (2) count as at its edge. That missed our pass mark, since it lacked over a fifth of the levels. It gave no value for 1 more. As it's run here, against 33 measured levels of 4d and 5d metals on a site (21 in Si or Ge), this method was 0.12 eV off on average, or 10% of the gap (32% at worst), and mostly too high, where guessing mid-gap is 26% off. Any that it didn't find in the gap (6) count as at its edge. That passed our mark. For impurities of all sorts it missed our pass mark in Ge, since it lacked over a fifth of the levels and it often mistook the change from one guest to another: 30 levels were 24% of the gap off on average, and mostly too high. The tests of the method as it's run here weren't blind: the calculation, and our rules for which values count, were refined after results on those cases had been seen, though nothing was fitted to them."}, "values": {"host_band_gap_eV": 0.36, "stable_charges": [1, 0], "further_charges_may_be_stable": true, "transition_levels": [{"charges": "+1/0", "above_valence_band_eV": null, "below_conduction_band_eV": null}]}}, "DD-RSH-CAM": {"method": {"name": "DD-RSH-CAM supercell at one k-point, with the atoms relaxed from where r²SCAN+rVV10 left them after a search in PBEsol, and from the structures that were supplied afterwards, and corrected for its size, with r²SCAN+rVV10's changes of energy in a larger supercell of 128 atoms at four k-points", "program": "Our DFT code, after the semilocal runs in VASP 6.6.1, with our own scripts for the search, the relaxations and the size correction", "known_error": "As it's run here, against 9 measured levels of interstitials (all in Si or Ge), this method was 0.23 eV off on average, or 20% of the gap (54% at worst), and mostly too high, where guessing mid-gap is 26% off. Any that it didn't find in the gap (2) count as at its edge. That missed our pass mark, since it lacked over a fifth of the levels. It gave no value for 1 more. As it's run here, against 31 measured levels of 4d and 5d metals on a site (21 in Si or Ge), this method was 0.17 eV off on average, or 13% of the gap (32% at worst), and mostly too high, where guessing mid-gap is 25% off. Any that it didn't find in the gap (6) count as at its edge. That passed our mark. It gave no value for 2 more. For impurities of all sorts it missed our pass mark in Ge, since it lacked over a fifth of the levels and it often mistook the change from one guest to another: 30 levels were 23% of the gap off on average, and mostly too high. The tests of the method as it's run here weren't blind: the calculation, and our rules for which values count, were refined after results on those cases had been seen, though nothing was fitted to them."}, "values": {"host_band_gap_eV": 0.44, "stable_charges": [1, 0], "further_charges_may_be_stable": true, "transition_levels": [{"charges": "+1/0", "above_valence_band_eV": null, "below_conduction_band_eV": null}]}}}, "agreement": "The functionals r²SCAN+rVV10, HSE06 and DD-RSH-CAM agree that this defect can turn positive (a donor level), but not on its charges: in r²SCAN+rVV10 it is stable at a charge of +2, +1 and 0; in HSE06 and DD-RSH-CAM at +1 and 0. A level counts here however deep it is, and needn't dope the crystal. Further charges may be stable in each. No level has a value in two of them. Levels that aren't settled in r²SCAN+rVV10, HSE06 and DD-RSH-CAM are left out of this comparison, and may differ more. These results aren't independent: they share the structures that were supplied, the hybrids otherwise start from r²SCAN+rVV10's structures and spins, or from each other's, and try no other charge, and r²SCAN+rVV10 takes HSE06's band edges. At a charge of +2 their spins differ, with a net moment of 2 μB in r²SCAN+rVV10, 4 μB in HSE06 and 4 μB in DD-RSH-CAM.", "formation_energy_from_the_elements_in_mid_gap": {"about": "The guest comes from its element at 0 K, and any atom that it replaces returns to its own, so no compound limits their chemical potentials. The Fermi level is in the middle of HSE06's gap, and each method has its own lowest charge there. The elements have r²SCAN's structures and magnetic orders in each method, but for weak moments and moves worth under 0.05 eV, and any change that r²SCAN found in a larger supercell is added in each, unless the notes on HSE06 say otherwise. Unless it's noted otherwise, the r²SCAN and rev-vdW-DF2 values are VASP's, shifted by our DFT code's difference from it on single points in r²SCAN. The HSE06 value comes from the same code and supercells as its levels, with no dispersion forces. The rev-vdW-DF2 value comes from single points in VASP on r²SCAN's structures and spins, at each charge within 0.5 eV of the lowest in r²SCAN. HSE06's and rev-vdW-DF2's formation energies haven't been checked against measurements.", "r²SCAN+rVV10": {"program": "VASP, shifted towards our DFT code", "charge": 2, "energy_eV": 3.17}, "HSE06": {"no_value": "It isn't settled in this method."}, "rev-vdW-DF2": {"program": "VASP, shifted towards our DFT code", "charge": 2, "energy_eV": 3.15}, "agreement": {"on_the_sign": "they agree", "spread_eV": 0.02, "spread_as_percent_of_the_mean_size": 1}}, "explaining_quantities": {"about": "These are for the first supercell, and the charges that came out stable, except those whose energy is only an estimate. Each functional relaxes from the last one's structure, and stops once it's predicted to gain under 8 meV more (16 in r²SCAN, after its first step), so distances may be a few hundredths of an Å off its own minimum, or still the last one's. One k-point can split bonds that should be equal, by as much as 6% for a soft centre in a narrow gap, and so a splitting of that size doesn't show a real distortion. A guest's move off its site may be false too. Orbitals are Kohn–Sham ones at the supercell's one k-point, which misses the band edges, and count from that functional's own valence-band top with no correction for the cell's charge, so they aren't transition levels. The nearest atoms needn't all be bonded.", "host_band_edges_on_r²SCAN+rVV10's_structure_with_the_mean_potentials_aligned": {"r²SCAN+rVV10": {"valence_band_top_eV": 0.0, "conduction_band_bottom_eV": 0.11}, "HSE06": {"valence_band_top_eV": -0.2, "conduction_band_bottom_eV": 0.16}}, "host_static_permittivity_in_HSE06_principal_values": [16.0, 16.0, 16.0], "r²SCAN+rVV10": {"moments_and_shares": "within VASP's atomic spheres", "by_charge": {"+2": {"no_atom_moved_in_this_functional": true, "nearest_atoms_Å": {"Sb": [2.71, 2.71, 2.73, 2.73], "In": [2.77]}, "largest_move_of_a_host_atom_Å": 3.0, "the_cell's_moment_μB": 2, "moment_on_the_guest_μB": 1.8, "highest_filled_orbital": {"eV": -0.25, "percent_on_the_guest": 6}, "lowest_empty_orbital": {"eV": 0.4, "percent_on_the_guest": 51}}, "+1": {"nearest_atoms_Å": {"Sb": [2.87, 2.87, 2.92, 2.95], "In": [3.15, 3.2, 3.21, 3.31, 3.34, 3.56]}, "largest_move_of_a_host_atom_Å": 0.2, "the_cell's_moment_μB": 5, "moment_on_the_guest_μB": 3.41, "highest_filled_orbital": {"eV": 0.23, "percent_on_the_guest": 36}, "lowest_empty_orbital": {"eV": 1.08, "percent_on_the_guest": 7}}}}, "HSE06": {"moments_and_shares": "Hirshfeld's and Voronoi's, in our DFT code", "by_charge": {"+1": {"is_settled": false, "nearest_atoms_Å": {"Sb": [2.87, 2.87, 2.92, 2.96], "In": [3.16, 3.21, 3.22, 3.32, 3.34, 3.53]}, "largest_move_of_a_host_atom_Å": 0.18, "the_cell's_moment_μB": 5, "moment_on_the_guest_μB": 3.57, "highest_filled_orbital": {"eV": 0.14, "percent_on_the_guest": 20}, "lowest_empty_orbital": {"eV": 1.44, "percent_on_the_guest": 5}}}}, "DD-RSH-CAM": {"moments_and_shares": "Hirshfeld's and Voronoi's, in our DFT code", "by_charge": {"+1": {"is_settled": false, "nearest_atoms_Å": {"Sb": [2.88, 2.88, 2.92, 2.96], "In": [3.23, 3.25, 3.26, 3.32, 3.33, 3.39]}, "largest_move_of_a_host_atom_Å": 0.15, "the_cell's_moment_μB": 5, "moment_on_the_guest_μB": 3.67, "highest_filled_orbital": {"eV": 0.07, "percent_on_the_guest": 15}, "lowest_empty_orbital": {"eV": 1.44, "percent_on_the_guest": 6}}}}}, "structure": {"host": {"relaxed_in": "r²SCAN+rVV10", "relaxed_by": "our DFT code", "cell": {"a": 6.521}, "sites": [["In", "4a", 0, 0, 0], ["Sb", "4c", 0.25, 0.25, 0.25]], "starting_structure": "a measured one from the Crystallography Open Database"}, "defect_in_r²SCAN+rVV10": {"supercell_vectors_Å": [[9.781, 0.0, -9.781], [0.0, 9.781, -9.781], [9.781, 9.781, 0.0]], "the_16_nearest_atoms_from_the_guest_by_charge_Å": {"+2": [["Sb", -1.56, 1.55, -1.58], ["Sb", 1.46, 1.75, 1.46], ["Sb", -1.75, -1.44, 1.52], ["Sb", 1.54, -1.44, -1.75], ["In", 1.61, -1.59, 1.61], ["In", -0.11, -3.1, -3.41], ["In", -3.41, -3.1, -0.13], ["In", -3.25, 3.28, -0.04], ["In", -0.04, 3.28, -3.27], ["In", -0.35, -3.23, 3.32], ["In", -3.28, 0.08, -3.29], ["In", 3.33, -3.23, -0.35], ["In", 3.28, 0.39, 3.28], ["In", -3.43, 0.21, 3.17], ["In", -0.14, 3.45, 3.16], ["In", 3.17, 3.45, -0.15]], "+1": [["Sb", -1.76, 1.56, 1.65], ["Sb", 1.64, 1.56, -1.77], ["Sb", 1.58, -1.88, 1.58], ["Sb", -1.63, -1.82, -1.65], ["In", -0.06, 3.15, -0.06], ["In", 3.2, -0.19, -0.09], ["In", -0.08, -0.19, 3.2], ["In", -3.31, -0.17, -0.02], ["In", -0.01, -0.17, -3.33], ["In", -0.04, -3.56, -0.05], ["Sb", 1.59, 4.72, 1.58], ["Sb", 1.57, 1.43, 4.81], ["Sb", 4.81, 1.43, 1.57], ["Sb", -1.71, 4.73, -1.7], ["Sb", -4.92, 1.44, -1.69], ["Sb", -1.68, 1.44, -4.93]]}}}, "notes": {"on all the methods": ["Charges from +4 to −3 were calculated, in a supercell of 54 atoms whose images lie 13.8 Å apart. There, at one mean-value k-point, away from Γ, VASP relaxed 91 defect structures with PBEsol, and then, with r²SCAN+rVV10, the best at each charge that the defect held. A relaxation stops, often at its first step in the second functional, once it is predicted to gain under 4 meV more in the first or 8 meV in the second (16 after its first step), and that gain is counted. One that runs out of steps may have up to 50 meV left. The size correction (after Kumagai and Oba) uses a static permittivity of 16.0, from our DFT code's perturbation theory with HSE06. That permittivity may not be converged. Of the structures in PBEsol, 36 began from random places, at charges of +3, +2 and +1, and three of these came to no usable end. Where PBEsol left other forms near the best there, the lowest few were relaxed in r²SCAN+rVV10 too. Last, nine in PBEsol began from the best structure of a nearby charge. That stage found no clearly lower state that is counted. Since the first supercell's size can decide between close structures, two more of them, at charges of +2 and +1, were relaxed in r²SCAN+rVV10 in a larger one too. No clearly lower state came of that. After all that, one more structure was supplied, since other runs of ours suggested a lower state or a further stable charge. At +2 there was one that we had reached by relaxations, at this charge or others, from a structure that our searches by DFT had found for another guest in this crystal. That one was relaxed in r²SCAN+rVV10 in the first supercell and, if it was sound there, in the larger one, which decides. That lowered r²SCAN+rVV10's own state by 0.13 eV at +2. Each form that we had reached so was also tried in PBEsol at any nearby charge where it seemed promising, and only the best were supplied.", "The search was cut short on the side of more negative charges, so one that isn't counted may be stable near the conduction band.", "But for what was supplied, only its likeliest places and some random ones were calculated, so a lower one may have been missed.", "A guest that takes a host atom's site, and leaves that atom between the others, can count as this defect too, but the search often misses such forms. The values aren't compared with those of the two as separate defects, which may cost less.", "Only the nearest neighbours are listed, so longer bonds may be left out.", "Every value leaves out spin–orbit coupling.", "The host was relaxed with its symmetry kept. On a coarser k-mesh that both codes took, VASP's gap with the supercell's PAW files differs from our DFT code's in HSE06 by +0.021 eV (+5.8%), and in DD-RSH-CAM by +0.098 eV (+22.5%). The conduction-band bottom is set by our DFT code's gap, so depths below it from VASP's cells would change by as much against VASP's own.", "DD-RSH-CAM's share of exact exchange comes from the electronic permittivity in HSE06, since r²SCAN nearly closes the gap, and wasn't made self-consistent. Fitted to the screening in the random-phase approximation on r²SCAN's bands, its inverse range is 1.12 Å⁻¹.", "Spin–orbit coupling closes the host's gap in r²SCAN, or nearly does, and may invert its bands, so that gap's change may understate how far the edges move.", "The search can still miss a lower structure. In 91 settled defects of a random sample, twelve further random starting structures at each charge that they held lowered the least energy at some Fermi level by over 0.1 eV in 11, in r²SCAN's first supercell. The median of those falls was 0.4 eV (17% of the gap), and the largest 1.9 eV. Counting unstable charges too, 27 of 424 states fell by over 0.1 eV. This record's values include no such further random structures.", "To scale any error here, 0.1 eV is 28% of this crystal's gap in HSE06. The tests and other runs of ours that the methods' notes cite mostly used earlier builds of the programs."], "on r²SCAN+rVV10": ["At a charge of +4, HSE06's search found another spin lower, by up to 0.32 eV. That may not have been run or counted in r²SCAN, so its energy there may be too high, and a level wrong or missing.", "Aligned by the mean electrostatic potential, HSE06's valence-band top lies 0.20 eV below r²SCAN+rVV10's, and its conduction-band bottom 0.05 eV above r²SCAN+rVV10's, whose gap is 0.11 eV with the supercell's settings. Spin–orbit coupling is left out, and may narrow that gap by up to a few tenths of an eV. Unless it is said below, a deep level stays put while those edges move, so its depth changes by that edge's shift.", "With r²SCAN+rVV10, VASP also relaxed the states that are stable or nearly so in a larger supercell, of 128 atoms whose images lie 18.4 Å apart, and corrected them likewise. That changed their energies by +0.08 eV at +3, +0.16 eV at +2 and 0.00 eV at +1. In that cell they and the perfect crystal were last relaxed with four k-points in place of one, which by itself changed their energies by up to 0.12 eV. The results include those changes, while the structures are the first cell's. Any other charge takes the change of the nearest one that was repeated. Counting from the valence-band top, the first cell alone gave (+2/+1) at 0.36 eV; (+1/0) not settled. A still larger cell might move (+2/+1) and the formation energy by up to as much again, either way.", "The level (+1/0) isn't given: a further electron may well be held like the one before it, but this method can't show how deeply. It isn't known whether the defect can turn negative.", "At a charge of +2, with two unpaired electrons and 83% of the atoms' spin on one Mo, it has 4 Sb at 2.71 to 2.73 Å and 1 In at 2.77 Å, and one In atom has moved 3.0 Å away from it. At a charge of +1, with five unpaired electrons and 88% of the atoms' spin on one Mo, it has 4 Sb at 2.87 to 2.95 Å and 5 In at 3.15 to 3.34 Å.", "At a charge of −2 at least one starting structure didn't settle, or moved atoms too far out for this cell, and is left out. Where Mo has a partly filled d or f shell, its levels are less sure, since r²SCAN misplaces such a shell. That near the valence-band top, and at so high a charge, (+2/+1) may not lie in the gap at all, given the error of the correction for the cell's size.", "These further numbers aren't settled. By r²SCAN+rVV10's own states, at +4, +3, +2, +1, 0, −1, −2 and −3, (+1/0) lies 0.60 eV inside the conduction band.", "These numbers aren't settled, and are only for information. With the Fermi level at the valence-band top, the formation energy came out at 3.06 eV at a charge of +3 and 3.36 eV or less at 0. A bound isn't a run's energy, but that of the next charge with a weakly bound carrier added.", "With the Fermi level at the valence-band top, the formation energy is 3.99 eV at a charge of +4, 5.18 eV at −1, 6.55 eV at −2 and 7.91 eV at −3. By these runs those charges are never stable, and in a larger cell the defect may not keep them.", "The level (+2/+1) lies inside r²SCAN's own valence band, and would leave the gap if it moved with that edge to HSE06's.", "The chemical potentials rest on energies at 0 K in r²SCAN+rVV10, by our DFT code, of the elements, the host and any competing phases, each relaxed within its symmetry and searched for lower magnetic states in small cells. Those phases were picked from lists of known and predicted crystals by earlier calculations and learned potentials' estimates, so one may have been missed. Unmeasured cells that seem to be only the host with a little of the guest weren't counted.", "At a charge of +2 it has in effect taken one In's site in the first supercell, so the atom without a site is the host's."], "on HSE06": ["Our DFT code then relaxed the perfect cell and ten of the defect's structures in HSE06, on the same lattice but without dispersion forces. The perfect cell's atoms hardly moved. The valence-band top is the perfect cell's highest level, moved by HSE06's step from its k-point to the true top, and the gap of 0.4 eV is HSE06's by our DFT code. Spin–orbit coupling is left out, and may narrow that gap by up to a few tenths of an eV.", "At each structure's end our DFT code searched for a lower electronic state, with the net spin free. The atoms were held in that search, so it can miss a state that is lower only once they have moved. At a charge of +4 the state that counts is that search's, with two unpaired electrons, and lies 0.32 eV below the state with no net spin from which the search began, which is part of its gain on relaxing.", "Last, this hybrid relaxed the defect straight from each supplied structure. At +2 that gave no clearly lower state that is counted.", "With r²SCAN+rVV10, VASP also relaxed the states that are stable or nearly so in a larger supercell, of 128 atoms whose images lie 18.4 Å apart, and corrected them likewise. That changed their energies by +0.08 eV at +3, +0.16 eV at +2 and 0.00 eV at +1. In that cell they and the perfect crystal were last relaxed with four k-points in place of one, which by itself changed their energies by up to 0.12 eV. HSE06 wasn't run in that cell, and its energies at those charges are given the same changes. A still larger cell might move a level by up to as much again, either way. Any other charge takes the change of the nearest one that was repeated. But the hybrid's state takes +0.16 eV at +2 instead, which is r²SCAN+rVV10's change for another of its structures or spins.", "As the Fermi level rises through the gap, the defect's charge goes from +1 to 0. (+1/0) isn't settled: at a charge of 0, a further electron may well be held like the one before it, but this method can't show by how much. It isn't known whether the defect can turn negative.", "Counting from the valence-band top, the study from r²SCAN+rVV10's energies, in the same gap, has (+2/+1) at 0.20 eV; (+1/0) not settled.", "At a charge of +1, with five unpaired electrons and 71% of the atoms' spin on one Mo, it has 4 Sb at 2.87 to 2.96 Å and 5 In at 3.16 to 3.34 Å.", "The defect's own relaxation in HSE06 gained 0.33 eV at +4, 0.02 eV at +3, 0.02 eV at +2, 0.01 eV at +1, 0.11 eV at 0, 0.04 eV at −1, 0.09 eV at −2 and 0.09 eV at −3.", "At a charge of −2 at least one starting structure didn't settle, or moved atoms too far out for this cell, and is left out. Where Mo has a partly filled d or f shell, its levels are less sure, since its starting structures and spins come mostly from semilocal functionals, and a hybrid too can misplace such a shell.", "These further numbers aren't settled. By HSE06's own states, at +4, +3, +2, +1, 0, −1, −2 and −3, (+1/0) lies 0.68 eV inside the conduction band."], "on DD-RSH-CAM": ["Our DFT code then relaxed the perfect cell and ten of the defect's structures in DD-RSH-CAM, on the same lattice but without dispersion forces. The perfect cell's atoms hardly moved. The valence-band top is the perfect cell's highest level, moved by DD-RSH-CAM's step from its k-point to the true top, and the gap of 0.4 eV is DD-RSH-CAM's by our DFT code. Spin–orbit coupling is left out, and may narrow that gap by up to a few tenths of an eV. DD-RSH-CAM's share of exact exchange falls from 100% at short range to 7% at long range, which is the inverse of the crystal's electronic permittivity, and is half way between at 0.4 Å.", "At each structure's end our DFT code searched for a lower electronic state, with the net spin free. The atoms were held in that search, so it can miss a state that is lower only once they have moved. At a charge of +4 it found a state 0.48 eV lower, with a net moment of 4.0 μB, which isn't counted, since a carrier is in a band or a wide orbital there, which gains too much by exchange with itself in so small a cell.", "Last, this hybrid relaxed the defect straight from each supplied structure. At +2 that gave no clearly lower state that is counted.", "With r²SCAN+rVV10, VASP also relaxed the states that are stable or nearly so in a larger supercell, of 128 atoms whose images lie 18.4 Å apart, and corrected them likewise. That changed their energies by +0.08 eV at +3, +0.16 eV at +2 and 0.00 eV at +1. In that cell they and the perfect crystal were last relaxed with four k-points in place of one, which by itself changed their energies by up to 0.12 eV. DD-RSH-CAM wasn't run in that cell, and its energies at those charges are given the same changes. A still larger cell might move a level by up to as much again, either way. Any other charge takes the change of the nearest one that was repeated. But the hybrid's state takes +0.16 eV at +2 instead, which is r²SCAN+rVV10's change for another of its structures or spins.", "As the Fermi level rises through the gap, the defect's charge goes from +1 to 0. (+1/0) isn't settled: at a charge of 0, a further electron may well be held like the one before it, but this method can't show by how much. It isn't known whether the defect can turn negative.", "Counting from the valence-band top, the study from r²SCAN+rVV10's energies, in HSE06's gap of 0.4 eV, has (+2/+1) at 0.20 eV; (+1/0) not settled. That puts (+2/+1) 0.16 eV below HSE06's conduction-band bottom.", "At a charge of +1, with five unpaired electrons and 73% of the atoms' spin on one Mo, it has 4 Sb at 2.88 to 2.96 Å and 6 In at 3.23 to 3.39 Å.", "The defect's own relaxation in DD-RSH-CAM gained 0.01 eV at +4, 0.03 eV at +3, 0.02 eV at +2, 0.02 eV at +1, 0.11 eV at 0, 0.04 eV at −1, 0.04 eV at −2 and 0.05 eV at −3.", "At a charge of −2 at least one starting structure didn't settle, or moved atoms too far out for this cell, and is left out. Where Mo has a partly filled d or f shell, its levels are less sure, since its starting structures and spins come mostly from semilocal functionals, and a hybrid too can misplace such a shell.", "These further numbers aren't settled. By DD-RSH-CAM's own states, at +4, +3, +2, +1, 0, −1, −2 and −3, (+1/0) lies 0.71 eV inside the conduction band."]}, "run_times": ["HSE06 single point, with a search for lower states, in our DFT code (54 atoms): 195 s on 8 vCPUs (AMD EPYC).", "HSE06 relaxation, with a search for lower states, in our DFT code, 11 runs (54 to 55 atoms): 96 to 4,624 s each on 8 vCPUs (AMD EPYC, Intel Xeon).", "HSE06 band edges of the host in our DFT code (2 atoms): 6 s on 16 vCPUs (AMD EPYC).", "DD-RSH-CAM single point, with a search for lower states, in our DFT code (54 atoms): 255 s on 8 vCPUs (AMD EPYC).", "DD-RSH-CAM relaxation, with a search for lower states, in our DFT code, 10 runs (54 to 55 atoms): 141 to 4,373 s each on 8 vCPUs (AMD EPYC, Intel Xeon).", "DD-RSH-CAM band edges of the host in our DFT code (2 atoms): 6 s on 16 vCPUs (AMD EPYC).", "HSE06 relaxation, with a search for lower states, in our DFT code (55 atoms): 21 s on one H100.", "DD-RSH-CAM relaxation, with a search for lower states, in our DFT code (55 atoms): 28 s on one H100.", "HSE06 single point of a reference in our DFT code (1 atoms): 11 s on 8 vCPUs (AMD EPYC).", "r²SCAN+rVV10 single point, with a search for lower states, in our DFT code, 3 runs (54 to 55 atoms): 69 to 328 s each on 8 vCPUs (AMD EPYC, Intel Xeon).", "r²SCAN+rVV10 single point of a reference in our DFT code (1 atoms): 4 s on 8 vCPUs (AMD EPYC)."]}